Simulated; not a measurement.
{"formula": "RbAgZn2Cl6", "space_group": "C2/c", "property": "orbital make-up of the electronic states", "method": {"name": "r²SCAN+rVV10, with Löwdin's projections of the states", "program": "our DFT code", "known_error": "In our tests on 61 crystals, our DFT code and VASP agreed within 0.05 eV on a centre and 1 point on a share nine times in ten, but another choice of orbitals often changes a share by 10 to 60% of itself, and typically moves a centre by 0.1 eV, or by 0.3 for an early metal's d and 0.7 for a metal's p."}, "notes": ["Our DFT code projects the states on free atoms' orbitals, made orthogonal by Löwdin's method, and our own script averages over energy, so counts and shares are approximate.", "A shell's centre is the mean energy of the middle 80% of its filled states, over all its element's atoms, and its marks are the means around their 10% and 90% points. Its count includes its share of the bonds, so a formally empty shell has one too.", "In our tests against measurement (in arXiv:1505.05245 and arXiv:2007.11150), r²SCAN put the d states of Zn and Cd 1.6 to 3.2 eV too high.", "Energies are from the valence-band top, and states are counted down to −12 eV, or −17 for Rb 4p, Zn 3d and Cl 3p. A shell may have gaps between its marks, so its centre is a mean and needn't be a level. Weight in a distant band can pull a mark far out, and the centre too.", "The shares of the highest filled and the lowest empty state are means over any states that are degenerate with them. Those within 0.3 eV can differ, since a flatter band nearby can outweigh that state.", "These states are calculated without spin–orbit coupling, which would split Rb 4p.", "The remaining notes are on the crystal's structure and ground state.", "r²SCAN+rVV10 puts Cu's and Ag's filled d levels too high, so such a compound's gap is typically 1 to 2 eV too narrow, and can close."], "caution": "Some of these results are doubtful; see the notes after them.", "structure": {"cell": {"a": 12.86, "b": 14.241, "c": 6.151, "beta": 97.16}, "sites": [["Rb", "4e", 0, 0.1073, 0.25], ["Ag", "4e", 0, 0.6904, 0.25], ["Zn", "8f", 0.1982, 0.4213, 0.237], ["Cl", "8f", 0.118, 0.2917, 0.0938], ["Cl", "8f", 0.1296, 0.0921, 0.7433], ["Cl", "8f", 0.1412, 0.4381, 0.5786]], "relaxed_in": "r²SCAN+rVV10", "starting_structure": "a calculated one from the Alexandria database"}, "values": {"filled_shells": {"Rb 4p": {"electrons_per_atom": 6.0, "centre_eV": -9.21, "lower_mark_eV": -9.3, "upper_mark_eV": -9.1}, "Ag 4d": {"electrons_per_atom": 9.9, "centre_eV": -1.66, "lower_mark_eV": -3.2, "upper_mark_eV": -0.4}, "Zn 3d": {"electrons_per_atom": 10.0, "centre_eV": -5.77, "lower_mark_eV": -6.1, "upper_mark_eV": -4.3}, "Cl 3p": {"electrons_per_atom": 5.7, "centre_eV": -2.3, "lower_mark_eV": -4.7, "upper_mark_eV": -1.0}}, "shares_within_0.3_eV_of_the_valence_band_top_percent": {"Ag 4d": 49, "Cl 3p": 43, "Zn 3d": 1, "the rest": 7}, "shares_within_0.3_eV_of_the_conduction_band_bottom_percent": {"Cl 3p": 10, "Ag 4d": 2, "the rest": 88}, "shares_of_the_highest_filled_state_percent": {"Ag 4d": 49, "Cl 3p": 44, "Zn 3d": 1, "the rest": 6}, "shares_of_the_lowest_empty_state_percent": {"Cl 3p": 8, "Ag 4d": 2, "the rest": 90}}, "ground_state": {"method": "r²SCAN+rVV10", "program": "our DFT code", "energy_above_hull_meV_per_atom": 42, "magnetic_order": "none"}, "notes_on_the_results": {"notes": ["The highest energy at which Rb 4p holds most of the states is −9.14 eV, and the next band begins 2.95 eV above that.", "The rest of the states lies in shells that aren't named, such as most elements' outer s, or in no orbital, as between the atoms. At the conduction-band bottom it is so large that the named shells are a poor description. Most metals' empty p shells aren't projected on, so their neighbours' counts and shares take in part of that weight."]}, "run_times": {"this_property": ["Our DFT code, r²SCAN+rVV10 single point with density of states (20 atoms, 36 k-points, 324-point k-mesh for the density of states): 79 s on 16 vCPUs (Intel Xeon)."]}}